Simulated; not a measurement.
{"formula": "V5Ga4", "space_group": "I4/mmm", "property": "plasma frequency and Fermi velocity", "method": {"name": "r²SCAN", "program": "The DFT code and BoltzTraP2 26.3.1", "known_error": "In our tests on 28 metals, its plasma frequencies missed the measured ones by 13% in the median and were mostly too high, most of all in the magnets Fe and FeSn, at 1.7 and 2.6 times the measured."}, "notes": ["BoltzTraP2 interpolated the bands from 560 irreducible k-points. The sums over the Fermi surface are at 300 K, without spin–orbit coupling. The plasma frequency is Drude's, unscreened. All electrons are taken to have one mean free path λ, which isn't calculated. Correlations that make electrons heavier are left out.", "These are the figures of the magnetic order that is given, and can change much with that order."], "caution": "The crystal's structure or ground state is in some doubt; see the notes after the results.", "structure": {"cell": {"a": 8.601, "c": 3.411}, "sites": [["V", "2a", 0, 0, 0], ["V", "8h", 0.3278, 0.3278, 0], ["Ga", "8i", 0.3177, 0, 0]], "relaxed_in": "r²SCAN", "starting_structure": "a calculated one from the Alexandria database"}, "values": {"plasma_frequency_eV": 2.79, "rms_fermi_velocity_1e5_m_per_s": 3.11, "resistivity_times_mean_free_path_1e-16_ohm_m2": 21.0, "lowest_plasma_frequency_eV": 2.32, "highest_plasma_frequency_eV": 3.54, "resistivity_times_mean_free_path_along_best_axis_1e-16_ohm_m2": 12.6, "resistivity_times_mean_free_path_along_worst_axis_1e-16_ohm_m2": 31.4}, "ground_state": {"method": "r²SCAN", "program": "dft", "energy_above_hull_meV_per_atom": 105, "magnetic_order": "antiferromagnetic", "kind_of_order_is_decided_in_this_method": false}, "notes_on_the_results": {"notes": ["The plasma frequency is 2.32 eV in the ab plane and 3.54 along c, with a root mean square of 2.79. On their own k-mesh, these sums have 0.43 states per eV and atom at the Fermi level.", "The resistivity times λ is 31.4 × 10⁻¹⁶ Ω m² in the ab plane and 12.6 along c, with a harmonic mean of 21.0.", "The remaining notes are on the crystal's structure and ground state.", "Another structure of this formula, one built by analogy with a form of Nb₅Ga₄, in space group P6_3/mcm, lies 62 meV per atom below the crystal.", "The magnetic order is undecided, since the lowest states are too close to rank with confidence. DFT often gives a metal weak moments that the real one lacks, so this one's may not be real."]}, "run_times": {"this_property": ["r²SCAN single point with band energies, 7 runs (18 atoms, 320 k-points, spin-polarised): from 32 s (bands at 45 k-points) to 2.1 min (bands at 560 k-points) on 16 vCPUs (Intel Xeon), summing to 8.9 min.", "BoltzTraP2, band interpolation and Boltzmann transport, 4 runs (18 atoms, 22 bands): from 5 s (225 irreducible k-points) to 11 s (560 irreducible k-points) on 4 vCPUs (AMD EPYC), summing to 29 s.", "Together these used 2.4 vCPU-hours."]}}